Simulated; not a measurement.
{"material": "amorphous As₃₀Ge₁₁Te₅₉", "nominal_atomic_percent": {"As": 30.0, "Ge": 11.0, "Te": 59.0}, "how_its_cells_were_made": "A learned potential (a NEP) cooled 6 melts of about 100 atoms (starting temperature 1200 K) at 0.7 K/ps, under 0.3 GPa, and another, PET-MAD, annealed them. VASP, in r²SCAN+rVV10 without spin, then relaxed each glass's atoms and volume at 0 K. The melts were cooled under a load, which was chosen to bring six trial glasses near their measured densities. So fast a quench leaves more disorder than a real glass has, and the composition may really crystallise or unmix.", "cell": "Number 3 of 6. One cell's values scatter about the glass's.", "atoms_in_the_cell": {"As": 30, "Ge": 11, "Te": 59}, "structure": {"method": "A learned potential's quench, last relaxed in r²SCAN+rVV10 by our DFT code.", "cubic_cell_side_angstrom": 14.957, "positions_angstrom": {"As": [[10.57, 7.86, 10.27], [0.7, 14.46, 11.25], [0.44, 1.39, 12.87], [11.51, 11.42, 2.51], [7.36, 7.65, 2.68], [14.75, 9.67, 9.06], [1.72, 5.72, 12.91], [10.94, 9.13, 3.36], [3.15, 0.08, 10.97], [2.09, 13.29, 2.2], [8.82, 11.45, 0.21], [8.47, 14.46, 6.12], [11.65, 3.64, 1.28], [8.47, 6.87, 9.48], [0.76, 11.32, 1.33], [1.91, 6.87, 10.7], [3.82, 11.68, 3.05], [7.49, 14.23, 9.7], [0.81, 13.67, 4.31], [14.53, 9.2, 12.86], [1.78, 6.03, 3.68], [12.99, 1.93, 12.44], [14.59, 7.87, 10.78], [7.11, 9.95, 3.5], [14.29, 6.29, 4.06], [1.27, 11.56, 9.72], [2.6, 5.31, 5.89], [11.03, 11.21, 8.72], [3.45, 14.44, 8.58], [6.69, 1.9, 11.89]], "Ge": [[2.51, 0.35, 5.15], [6.29, 14.09, 0.99], [6.08, 7.06, 5.94], [11.63, 0.25, 9.63], [13.7, 4.91, 0.63], [9.37, 3.39, 4.18], [5.66, 0.66, 8.64], [1.25, 10.83, 12.07], [9.33, 0.29, 2.61], [12.88, 2.03, 2.73], [1.43, 3.63, 3.21]], "Te": [[9.43, 8.48, 1.26], [9.13, 9.81, 5.21], [8.71, 10.84, 11.02], [3.41, 9.33, 12.16], [2.1, 2.92, 11.47], [14.48, 2.65, 4.71], [4.81, 2.28, 13.71], [3.81, 10.87, 9.51], [4.49, 5.5, 1.09], [8.7, 6.82, 5.94], [4.46, 12.86, 11.71], [10.83, 5.27, 3.14], [11.88, 5.13, 7.21], [5.68, 3.03, 9.77], [9.24, 1.11, 8.99], [8.53, 3.69, 12.61], [10.9, 6.08, 13.26], [11.83, 12.37, 6.46], [10.66, 14.78, 0.39], [14.48, 8.43, 5.58], [2.74, 7.69, 7.07], [11.36, 5.34, 9.98], [4.26, 14.58, 14.26], [0.79, 12.99, 13.41], [8.19, 13.21, 3.81], [12.02, 14.29, 12.03], [5.04, 6.77, 8.38], [5.37, 8.15, 1.09], [6.94, 9.08, 9.68], [0.84, 4.6, 9.65], [4.46, 13.61, 5.61], [13.79, 7.33, 1.64], [7.82, 9.77, 13.44], [13.1, 11.22, 10.39], [5.23, 11.55, 0.78], [10.99, 1.24, 4.49], [13.43, 5.11, 12.99], [11.44, 10.94, 14.87], [8.63, 4.0, 6.59], [2.14, 1.5, 7.51], [0.87, 3.4, 0.71], [1.95, 11.99, 5.93], [1.59, 8.13, 14.18], [13.09, 2.38, 9.84], [13.24, 14.32, 7.77], [7.63, 12.53, 7.66], [13.44, 14.86, 1.42], [3.49, 2.05, 3.36], [5.2, 9.45, 5.21], [5.02, 5.02, 4.7], [7.44, 6.08, 11.8], [7.68, 2.33, 2.47], [14.49, 6.19, 7.3], [11.32, 8.76, 7.9], [13.97, 10.73, 3.2], [4.33, 5.65, 13.28], [2.32, 9.58, 2.49], [6.24, 1.07, 6.06], [8.12, 13.77, 13.93]]}}, "density": {"method": "The volume that VASP's r²SCAN+rVV10 gave after the learned potential's quench.", "known_error": "It was about 4% under the measured density in 32 chalcogenide glasses and films.", "g_per_cm3": 5.25}, "thermal_conductivity": {"method": "Calculated by the harmonic theory of Allen and Feldman, in r²SCAN+rVV10 without spin, by our plane-wave PAW DFT code. That relaxed the cell's atoms again at its volume, to 0.003 eV/Å, and found its force constants by perturbation theory, at 300 eV and Γ. They were interpolated to 4×4×4 wavevectors, with the long-ranged forces of the Born charges. A mode's diffusivity sums its couplings to the others by the heat flux, and we gave that sum's delta function a Gaussian's standard deviation of 0.3 meV, which is four spacings of the lower half of the modes. The modes have Bose–Einstein statistics, and the structure is frozen at every temperature. Anharmonicity, the long free paths of sound waves, any electrons' heat and a film's interfaces are left out.", "known_error": "It usually reads low, and it failed its check on changes. For about 35 chalcogenide glasses and films at room temperature, it gave a median of about 0.75 of the measured value, and 0.6 to 1.15 for eight in ten. Most bulk selenides read about 0.7, as did Ge₂Sb₂Te₅, the best-measured film, while one laboratory's films and two Te-rich glasses mostly read high. It followed the changes among bulk Ge–Ga–Se glasses, but among like tellurides it did worse than assuming none. Other temperatures are unchecked, and many such glasses soften or crystallise below 600 K.", "at_300_k_w_per_m_k": 0.118, "along_x_y_and_z_at_300_k_w_per_m_k": [0.119, 0.129, 0.105], "by_temperature_w_per_m_k": {"100 K": 0.111, "150 K": 0.115, "200 K": 0.116, "250 K": 0.117, "300 K": 0.118, "400 K": 0.118, "500 K": 0.118, "600 K": 0.118}}, "dielectric_response": {"method": "Perturbation theory in r²SCAN+rVV10 by our DFT code, on one shifted k-point, with the ions' part from the harmonic modes at Γ. One soft mode can dominate that part in a cell.", "known_error": "These weren't checked against measurements, and defect levels in a quenched cell's gap can inflate them. In 99 chalcogenide cells the electronic constant was a median 6% above that of a method in VASP, and the static one 9%. In this cell, the program warned that the k-points may be too few for this response.", "electronic_dielectric_constant": 15.0, "static_dielectric_constant": 24.4, "mean_born_charges_e": {"As": 0.81, "Ge": 2.05, "Te": -0.79}}, "run_times": ["r²SCAN+rVV10 relaxation, perturbation theory with a field and Allen–Feldman sums in our DFT code (100 atoms): 3,309 s on 16 vCPUs (AMD EPYC)."]}